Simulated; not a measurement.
{"formula": "Cu2ZnGeS4", "space_group": "I-4", "property": "lattice thermal conductivity", "of": {"temperature_K": 300}, "method": {"name": "the phonons' Boltzmann equation with three-phonon, four-phonon and isotope scattering, and wave-like tunnelling between branches, on forces from r²SCAN", "program": "The DFT code, phono3py 4.13 and FourPhonon 1.3, with our own scripts for the force constants", "known_error": "In our test of r²SCAN near 300 K on 44 crystals that are bonded in three dimensions, it lay typically 13% above single crystals' measured values and 50% above polycrystals', and one in ten was off by a factor of 2."}, "notes": ["The crystal is taken as perfectly ordered, and any mixing of its elements on one kind of site, as in a solid solution, would usually lower the conductivity, and greatly if their masses differ widely.", "The conductivity is a mean over directions, for the perfect lattice as it is at 0 K, whether or not that survives to this temperature.", "The force constants were fitted to the forces in 178 randomly displaced supercells, with Born charges found by perturbation theory with r²SCAN.", "The strongest bonds set the cubic forces' share, which says little of a loosely held atom.", "The carriers' medians are weighted by the heat that each mode carries, and that of the free path needn't be the product of the other two. These medians follow whichever modes still carry the heat, so more scattering can raise them.", "Branches are counted from the lowest at each wavevector.", "The phonons' mesh has 1,210 wavevectors, and a listed mode's share of the heat is that of all its equivalent wavevectors together. The modes nearest Γ also stand for the longer waves that the mesh misses, so their shares, and those of the lowest frequencies, depend on the mesh.", "Tunnelling between branches is in the conductivity, and is left out of the shares of the heat and of the medians. Tunnelling isn't calculated again for any figure in grains, with one isotope or without four-phonon scattering.", "The grains' walls are taken to scatter every phonon.", "Wavevectors q are in the reciprocal axes of the conventional cell.", "The remaining notes are on the crystal's structure and ground state.", "r²SCAN puts Cu's and Ag's filled d levels too high, so such a compound's gap is typically 0.6 to 1.1 eV too narrow, and can close."], "structure": {"cell": {"a": 5.308, "c": 10.526}, "sites": [["Cu", "2a", 0, 0, 0], ["Cu", "2c", 0, 0.5, 0.25], ["Zn", "2b", 0, 0, 0.5], ["Ge", "2d", 0, 0.5, 0.75], ["S", "8g", 0.2423, 0.2501, 0.8729]], "relaxed_in": "r²SCAN", "starting_structure": "a calculated one from the Materials Cloud three-dimensional crystals database, as copied in the data set Massive Atomic Diversity"}, "values": {"conductivity_W_per_m_K": 8.3, "conductivity_by_axis_W_per_m_K": {"a": 8.3, "b": 8.3, "c": 8.2}, "isotopically_pure_conductivity_W_per_m_K": 8.3, "conductivity_in_100_nm_grains_W_per_m_K": 3.5, "lattice_thermal_diffusivity_mm2_per_s": 4.1, "isochoric_heat_capacity_MJ_per_m3_K": 2.01, "heat_carriers": {"median_free_path_nm": 160, "median_speed_km_per_s": 2.7, "median_lifetime_ps": 50, "percent_of_heat_capacity_that_carries_half_the_heat": 0.47}, "frequency_below_which_heat_is_carried_cm-1": {"50%": 41, "90%": 70}, "percent_of_heat_by_frequency_cm-1": {"0 to 20": 12, "20 to 40": 36, "40 to 60": 32, "60 to 80": 12, "80 to 100": 2, "100 to 120": 2, "over 120": 4}, "percent_of_heat_by_branch": {"1": 38, "2": 34, "3": 21, "4": 0, "5": 1, "6": 1, "7 to 24": 5}, "modes_that_carry_the_most_heat": [{"branch": 3, "at": "q = (1/11, 0, 0)", "equivalent_wavevectors": 4, "frequency_cm-1": 29, "speed_km_per_s": 5.0, "lifetime_ps": 130, "percent_of_heat": 6.3}, {"branch": 2, "at": "q = (1/11, 0, 0)", "equivalent_wavevectors": 4, "frequency_cm-1": 19, "speed_km_per_s": 3.2, "lifetime_ps": 220, "percent_of_heat": 4.6}, {"branch": 3, "at": "q = (1/11, 0, 1/5)", "equivalent_wavevectors": 8, "frequency_cm-1": 47, "speed_km_per_s": 5.2, "lifetime_ps": 43, "percent_of_heat": 4.2}, {"branch": 2, "at": "q = (1/11, 0, 1/5)", "equivalent_wavevectors": 8, "frequency_cm-1": 29, "speed_km_per_s": 3.2, "lifetime_ps": 82, "percent_of_heat": 3.2}, {"branch": 1, "at": "q = (1/11, 0, 1/5)", "equivalent_wavevectors": 8, "frequency_cm-1": 19, "speed_km_per_s": 2.2, "lifetime_ps": 170, "percent_of_heat": 3.1}, {"branch": 3, "at": "q = (0, 0, 1/5)", "equivalent_wavevectors": 2, "frequency_cm-1": 32, "speed_km_per_s": 5.0, "lifetime_ps": 97, "percent_of_heat": 2.8}, {"branch": 1, "at": "q = (1/11, 0, 0)", "equivalent_wavevectors": 4, "frequency_cm-1": 19, "speed_km_per_s": 3.2, "lifetime_ps": 130, "percent_of_heat": 2.6}, {"branch": 3, "at": "q = (1/11, 1/11, 0)", "equivalent_wavevectors": 4, "frequency_cm-1": 44, "speed_km_per_s": 5.2, "lifetime_ps": 48, "percent_of_heat": 2.3}], "heat_capacity_weighted_anharmonic_linewidth_percent_of_frequency": 2.9, "cubic_forces_at_classical_thermal_displacements_percent_of_harmonic": 20, "four_phonon_percent_of_heat_carrying_phonons_scattering": 13, "tunnelling_percent_of_conductivity": 2}, "ground_state": {"method": "r²SCAN", "program": "dft", "energy_above_hull_meV_per_atom": 0, "magnetic_order": "none"}, "notes_on_the_results": {"notes": ["The conductivity would be 15% higher without four-phonon scattering, and unchanged in the relaxation-time approximation.", "Our own correction for the longest sound waves, which phono3py's mesh samples poorly, gives 16% of the conductivity.", "A separate calculation of its harmonic spectrum, by frozen waves, found no imaginary mode at its own wavevectors."]}, "run_times": {"this_property": ["Drawing of randomly displaced supercells: 1 s on 4 vCPUs (AMD EPYC).", "r²SCAN single point, 52 runs: from 8 s (40 atoms, 12 k-points) to 18 s (40 atoms, 24 k-points) on 16 vCPUs (AMD EPYC), summing to 11 min.", "r²SCAN single point, 130 runs: from 11 s (24 atoms, 12 k-points) to 30 s (40 atoms, 9 k-points) on 4 vCPUs (AMD EPYC), summing to 47 min.", "r²SCAN DFPT permittivity and Born charges with their ground state (8 atoms, 144 k-points, 9×9×9 k-mesh for the density and further k-points of its own for the field's response): 36 s on 16 vCPUs (AMD EPYC).", "phono3py and FourPhonon, phonon Boltzmann transport with three-phonon scattering and randomly sampled four-phonon processes, after a fit of force constants to given forces (8 atoms, 1,210 three-phonon q-points): 4.7 min on 16 vCPUs (AMD EPYC).", "Together these used 7.3 vCPU-hours."]}}